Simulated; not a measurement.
{"formula": "Cu5As", "space_group": "Cmmm", "property": "optical response and colour of a metal", "method": {"name": "r²SCAN", "program": "dft", "known_error": "In our tests on 21 metals, its reflectance near 633 nm missed the measured one by 4 percentage points in the median, but by 19 to 28 in copper, TiN and AuAl₂, and in an earlier test by 38 in VN."}, "notes": ["The spectrum is that of independent particles, without local fields or spin–orbit coupling. The free electrons' damping isn't calculated, but taken as 0.1 eV. The transitions between bands are smeared by 0.1 eV, and their lifetimes, which would smooth peaks and dips, are left out.", "A reflectance is a flat surface's at normal incidence, and the colour is that of its mirror reflection in daylight. They and ε are means over polarisations. The film is free-standing and has that mean ε, and the sunlight is AM1.5G. The sphere is far smaller than the wavelength, and a value for a range is a mean over photon energy.", "r²SCAN puts the filled d bands of Cu too high, so any transitions from them begin too low, in a true metal by some tenths of an eV.", "The lowest plasmon is taken as the first energy at which ε₁ rises through zero with an ε₂ under 2, or under 5 if that zero is sharp. The strongest peak of energy loss can lie far higher. Over 8 eV ε₁ often grazes zero, so the plasmon can be many eV wide, and another zero could have counted. Its energy hasn't been tested against measurement."], "values": {"unscreened_plasma_energy_of_free_electrons_eV": 6.79, "least_unscreened_plasma_energy_over_polarisations_eV": 6.36, "polarisation_of_plasmon_and_onset": "along a", "lowest_plasmon_eV": 16.53, "interband_onset_eV": null, "reflectance_percent": {"450 nm": 53, "550 nm": 54, "633 nm": 60, "650 nm": 62}, "permittivity_at_633_nm": {"ε1": -6.7, "ε2": 13}, "interband_ε2": {"0.5 eV": 60, "0.75 eV": 33, "1 eV": 24, "1.25 eV": 19, "1.5 eV": 15, "2 eV": 13, "3 eV": 12, "5 eV": 6.7}, "plasmonic_quality_−ε1/ε2_at_633_nm": 0.5, "colour_CIELAB": {"L*": 79, "a*": 2, "b*": 3, "C*": 3}, "sunlight_absorbed_by_an_opaque_piece_percent": 31, "daylight_through_a_10_nm_film_percent": 30, "width_of_hyperbolic_range_eV": 0.0, "absorption_of_a_small_sphere_in_water_um2_per_um3": {"400 to 700 nm": 20, "700 to 1350 nm": 4.3}, "mean_interband_ε2_from_800_to_2500_nm": 27}, "structure": {"cell": {"a": 3.648, "b": 11.063, "c": 3.652}, "sites": [["Cu", "2a", 0, 0, 0], ["Cu", "4i", 0, 0.3282, 0], ["Cu", "4j", 0, 0.1683, 0.5], ["As", "2c", 0.5, 0, 0.5]], "relaxed_in": "r²SCAN", "starting_structure": "a calculated one from the Alexandria database"}, "ground_state": {"method": "r²SCAN", "program": "dft", "energy_above_hull_meV_per_atom": 34, "magnetic_order": "none"}, "notes_on_the_results": {"notes": ["The free electrons' plasma energy is 6.79 eV (7.2 along a, 6.8 along b and 6.4 along c). The plasmon is given for light polarised along a, where the crystal conducts best. With the transitions between bands, the lowest plasmon lies at 16.53 eV, where that polarisation's ε₁ rises through zero and ε₂, with the free electrons' part, is 0.95.", "For light polarised along a, the ε₂ of the transitions between bands is already over 1 at 0.3 eV, the lowest energy that is looked at, so no onset is given. A clear window, in which it stays under 1 just above the plasmon, is looked for only where the plasmon lies under 5 eV.", "At 633 nm, depending on the polarisation, it reflects 58% along a, 61% along b and 61% along c, a contrast of 3 points.", "The absorption of a small sphere of it in water has no strong, clear peak between 0.5 and 5 eV, but rises to 69 μm² per μm³ by 5 eV. The sphere's plasmon needs ε₁ near −3.5 and a small ε₂."]}, "run_times": {"this_property": ["r²SCAN single point with independent-particle optics (6 atoms, 768 k-points, 82 bands, k·p interpolation between the k-points): 82 s on 4 vCPUs (AMD EPYC)."]}}